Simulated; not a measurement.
{"property": "adsorption energy", "adsorbate": "SiMe3Cl", "adsorbate_name": "chlorotrimethylsilane", "adsorbate_formula": "C3H9ClSi", "surface": "bare tetragonal W₂N(001), of the β-Mo₂N type", "series": ["Adsorption of SiMe3Cl on the bare (100) faces of cubic nitrides and carbides, changing the compound"], "definition": "The energy of the slab with one adsorbate, less those of the relaxed clean slab and the free adsorbate, so that a negative one means binding. It has no zero-point, thermal or spin–orbit term.", "method": "Plane-wave PAW DFT, with a dipole correction and Gaussian smearing of 0.2 eV, extrapolated to none. r²SCAN+rVV10 relaxed the slabs at a cutoff of 570 eV with a shifted 2×2 mesh, and their energies are single points with a Γ-centred 3×3 mesh. rev-vdW-DF2 and vdW-DF2 each relaxed the lowest structure and its references again, with no search of its own (so a looser form may be lower in it) and with the slab scaled to its own lattice, at 510 eV (570 for vdW-DF2). The free adsorbate is in a box, at Γ with 0.01 eV of smearing, relaxed from a conformer that the learned potential OrbMol chose. The DFT code's cutoffs are the middle of a smooth edge, and its single points have its search for lower electronic states. The slab's runs have no spin.", "slab": "The slab was cut from the bulk crystal, with 4 atomic layers. The lowest 2 are held at the bulk's places. The best arrangements from annealing with the learned potential PET-MAD-S were at most 0.01 eV lower in DFT. Its cell has 64 W and 32 N, and one adsorbate on one side, which is 0.68 per nm².", "search": "The learned potential PET-MAD with D3 and another learned potential proposed poses from 240 starts and 48 further moves. DFT took a few steps in 12 trials, and went on to relax 6. The search was for the whole molecule, and didn't look for its reactions, whose products may lie much lower. Starts were put in contact, so a barrier may lie between the gas and a structure here.", "known_errors": "Against 5 measured energies of small molecules on RuO₂, IrO₂ and TiN, r²SCAN+rVV10 failed our check. It missed them by 0.47 eV on average (41% of their mean), mostly binding too strongly. The other methods' errors in the energies were 31% in rev-vdW-DF2, 17% in vdW-DF2 and 36% in RPBE. None of those adsorbates had Cl or Si. Against the RPA on its own structures, on Cu, Ru, Mo and TiN, r²SCAN+rVV10 bound molecules more strongly by 0.42 eV on average (44%, in 38 cases), and atoms and radicals by 0.45 eV (12%, in 17). rev-vdW-DF2 did so by 21% and 13%. In 70 random cases, two searches that were at least as thorough as this one differed by over 0.05 eV in five (by up to 1.2 eV, or about 50%), and in a sixth only one of them found a minimum with the molecule whole. So a lower structure is missed in a few per cent or more. In 25 cases, 1.3 to 2 times the area moved the energy by 0.02 eV on average (1%), and 0.19 at most. On ten metallic faces two more held layers moved CO's and O's energies by 0.06 eV on average (2%), and by 0.13 at most.", "notes": ["This ordered crystal is a model of the cubic phase, whose N atoms are disordered.", "The energies here count from a higher, metastable form."], "adsorption_energy_eV": {"r²SCAN+rVV10": -1.0, "rev-vdW-DF2": -0.85, "vdW-DF2": -0.67}, "agreement": "The 3 functionals agree on the sign. They span 0.33 eV, or 33% of r²SCAN+rVV10's value.", "lower_product_from_another_start": {"about": "So in r²SCAN+rVV10 the whole adsorbate is at best metastable. The barrier to this wasn't calculated and may be high, and other products may lie lower.", "binding": "It is split into CH3Si (bonded to the surface's W), 2 × CH3 (bonded to the surface's W) and Cl (bonded to the surface's W). Within the adsorbate 2 Si–C and 1 Si–Cl bonds opened.", "energy_from_the_same_zero_eV": {"r²SCAN+rVV10": -3.63, "rev-vdW-DF2": -3.08, "vdW-DF2": -2.28}}, "log10_of_the_desorption_rate_per_s": {"about": "Only an estimate, which takes the binding energy for the barrier. Its prefactor of 1e16 per second is assumed, and could be off by two or three powers of ten. Each 0.1 eV of error in the energy is about another, and r²SCAN+rVV10 mostly binds too strongly, so the true rate is probably higher, and may lie outside the range. A reaction may come first.", "150 °C": {"r²SCAN+rVV10": 4, "range_over_the_functionals": [4, 8]}, "300 °C": {"r²SCAN+rVV10": 7, "range_over_the_functionals": [7, 10]}}, "in_r²SCAN+rVV10": {"geometry": {"about": "A bond here is a distance within 0.4 Å of the sum of two covalent radii, or 0.3 Å with H.", "binding": "Its Cl is bonded to 1 W of the surface.", "bonds_to_the_surface": {"adsorbate Cl (which had bonds to 1 Si) to surface W (which had 3 N among its neighbours)": {"ang": [2.62], "bond_index_ICOBI": [0.31]}}, "height_of_its_lowest_Cl_over_the_outermost_N_and_W_ang": 2.5, "its_most_changed_bonds_free_and_adsorbed_ang": {"Si–Cl": [[2.081, 2.138]], "C–H": [[1.091, 1.108], [1.091, 1.096], [1.091, 1.094], [1.093, 1.094]]}, "largest_move_in_the_slab_but_for_H_ang": {"W": 0.06}, "shortest_distance_to_its_periodic_images_ang": 8.0}, "parts_of_the_energy_eV": {"straining_the_slab": 0.07, "straining_the_adsorbate": 0.07, "joining_the_two_in_those_shapes": -1.14}, "rVV10's_term_within_the_whole_eV": -0.5, "bader_charges_e": {"net_on_the_adsorbate's_atoms": -0.05, "at_its_closest_bonds_before_and_after": {"adsorbate Cl (which had bonds to 1 Si)": [-0.81, -0.8], "surface W (which had 3 N among its neighbours)": [1.0, 1.07]}}, "dipole_of_the_free_adsorbate_debye": 2.26, "work_function_clean_and_covered_eV": [3.88, 3.01], "d_band_centre_of_the_clean_site_from_the_fermi_level_eV": {"W": -0.34}, "structure": {"about": "In Å, from the slab's nearest atom, with z along the outward normal.", "cell_ang": [[12.103, 0.0, 0.0], [0.0, 12.103, 0.0], [0.0, 0.0, 27.0]], "adsorbate": ["Si -1.68 -0.62 3.87", "C -0.13 -0.09 3.00", "H 0.76 -0.18 3.63", "H 0.02 -0.80 2.16", "H -0.19 0.94 2.65", "C -1.90 -2.46 3.89", "H -1.08 -2.93 4.44", "H -2.84 -2.75 4.37", "H -1.90 -2.85 2.87", "C -1.89 0.18 5.53", "H -2.86 -0.06 5.97", "H -1.11 -0.17 6.22", "H -1.81 1.27 5.45", "Cl -3.29 0.19 2.72"], "nearest_atoms_of_the_slab": ["W 0.00 0.00 0.00", "N 1.53 -1.53 0.33", "W -3.06 -0.02 0.12", "N -1.51 1.53 0.30", "N -1.52 -4.55 0.36", "W -0.01 -3.06 0.08", "W -3.04 -3.04 -0.02", "N -4.57 -1.55 0.31", "W 0.03 3.08 0.09", "W 3.05 0.00 0.08"]}}, "as_the_other_functionals_relaxed_it": {"rev-vdW-DF2": {"lattice_longer_by_percent": 0.4, "bond_from_its_Cl_to_W_ang": 2.61}, "vdW-DF2": {"lattice_longer_by_percent": 2.9, "bond_from_its_Cl_to_W_ang": 2.74, "note": "Relaxed again without the adsorbate, its slab ended 0.08 eV below its first form in this functional, and its energies count from that lower one."}}, "orbital_levels_from_the_vacuum_eV": {"about": "An empty level within 1.2 eV of the vacuum is left out.", "r²SCAN+rVV10": {"free_adsorbate": {"highest_filled": -7.3}}}, "runs_below": "They are those on the slab with its adsorbate, and any that ran out of memory. The references' had like inputs, and are left out with their warnings. The first steps were stopped after six on purpose, which the DFT code can call a failure.", "run_times": ["relaxations with a learned potential, and not DFT (110 atoms): 36 s on one shared H100.", "search for poses with the learned potential PET-MAD-S 1.6.0 and D3 (110 atoms): 719 s on 16 vCPUs (Intel Xeon).", "r²SCAN+rVV10 first steps from several poses in the DFT code, 4 runs (110 atoms): 658 to 1,835 s each on 8 vCPUs (AMD EPYC, Intel Xeon).", "r²SCAN+rVV10 relaxation, 6 runs (110 atoms): 114 to 3,178 s each on 8 vCPUs (AMD EPYC, Intel Xeon).", "r²SCAN+rVV10 single point, 2 runs (110 atoms): 505 to 544 s each on 16 vCPUs (AMD EPYC).", "rev-vdW-DF2 relaxation, 2 runs (110 atoms): 460 to 753 s each on 8 vCPUs (AMD EPYC).", "rev-vdW-DF2 single point, 2 runs (110 atoms): 96 to 126 s each on 16 vCPUs (AMD EPYC).", "vdW-DF2 relaxation, 2 runs (110 atoms): 638 to 1,328 s each on 8 vCPUs (AMD EPYC).", "vdW-DF2 single point, 2 runs (110 atoms): 120 to 395 s each on 16 vCPUs (AMD EPYC, Intel Xeon)."]}